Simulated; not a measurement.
{"property": "binding energies and charge levels of a defect pair", "host": "rhombohedral LaAlO₃", "formula": "LaAlO3", "space_group": "R-3c", "defect": "F on a site of O next to Si on a site of Al", "symbol": "F_O–Si_Al", "method": "The defects' values and the gaps are calculated by DFT, and not measured. The main ones are the hybrid HSE06's, with PBE0's and r²SCAN's beside them where those were obtained. The program is the DFT code, a plane-wave PAW code, at 420 eV, with one mean-value k-point in each supercell. In every functional the cell is held at r²SCAN's lattice, and the host's sites and the distances between them are r²SCAN's. At each charge r²SCAN relaxed many starts in the small cell (sites, bonds made or broken, spins and random moves), and the best of those in the main cell. HSE06 then relaxed the best few at the charges that might be stable, with further starts where a carrier might settle on one atom. PBE0, whose gap is wider, relaxed HSE06's lowest states again. Charged cells have Kumagai and Oba's correction (Phys. Rev. B 89, 195205), by our own code, with the static permittivity. Band edges are the perfect crystal's in the same functional, a hybrid's from a coarse mesh plus r²SCAN's change to a fine one, and they aren't shifted to the measured gap. A hybrid's band edges have the atoms where its own relaxed perfect supercell has them. As a check of the size, r²SCAN's lowest structures were relaxed again in the large cell. There is no spin–orbit coupling, dispersion term or vibrational energy. Each run's spin is collinear and fixed. Open shells with no net spin were tried only on dangling bonds in a covalent crystal, or where some moments had turned over by themselves. Holes on separate anions were mostly tried only with parallel spins, so their net spin is undecided.", "known_error": "Against 60 measured levels of pairs, most of them in Si and none a deep one in an oxide, this method's HSE06 missed by 0.09 eV on average and by at most 0.42, so close levels or spins may be in the wrong order, and 14 of the 60 came out metastable or at or beyond a band's edge. Against 18 measured binding energies HSE06 missed by 0.21 eV on average and by at most 0.74, nearly always binding too strongly. Other functionals' values weren't checked against measurements. Levels in wide-gap oxides and nitrides are probably less sure, since they move with the share of exact exchange. The large cell moved about 95% of r²SCAN's levels and bindings by 0.09 eV or less, though it tends to move a layered host's further. Searching 61 defects again, with three times the random moves, found a lower state in HSE06 for 5 of them, by 0.2 to 0.5 eV, and at 7 of 183 stable charges.", "definitions": "The two parts are nearest neighbours of their kinds of site, and an interstitial lies beside its partner or on an atom beside it. A binding energy is the separate parts' energy less the pair's, so it's positive where they attract. At a fixed charge the parts share it in the cheapest way that their counted states allow, which may leave a hole (h⁺) or an electron (e⁻) to the crystal. At a given Fermi level each has its own stable charge, and electrons come and go at that level. A neutral defect is the lowest of its neutral state and its charged ones with their carriers given to the crystal, at the band's edge or self-trapped. Each charge has the lowest sites, shape and spin that were found for it, so a level may join states on unlike sites. Levels are thermodynamic. Stable charges, structures and unlabelled values are HSE06's. A level at or just beyond an edge is of a localised state, and may lie inside the real gap, above all where HSE06's is too narrow. Another functional's values are for the same charges, from its own valence band, and may lie outside its own gap. They're left out where no such state was obtained in it, or its lowest isn't counted. A state isn't counted if a carrier has over 30% of its weight spread on the far half of the atoms, so shallow, hydrogen-like levels are missing, and such a donor or acceptor shows as charged across the gap. Nor is one in which the host breaks down at an extreme charge, by joining its anions with more holes than the parts bring or by further atoms leaving their sites, though most that have a milder charge's shape do count, as do most pairs with v_O at +2. Such states weren't searched in full. A state's energy is its cell's less the perfect cell's, with its electrons exchanged at the valence band's top and no reservoir for its atoms. Its nearest atoms are in Å from its middle. An atom's moment is the spin in its share of the cell, which can be a neighbour's dangling bond's. A small v is a vacancy.", "notes_with_values_in_HSE06_unless_they_name_another_method": [], "band_gap_eV": {"HSE06": 5.46, "PBE0": 6.2, "r2SCAN": 4.4}, "binding_energies": {"at_fixed_charge": [{"reaction": "F_O(+1) + Si_Al(+1) → F_O–Si_Al(+2)", "binding_eV": {"HSE06": -0.25, "PBE0": -0.25, "r2SCAN": -0.26, "r2SCAN_in_the_large_cell": -0.27}}], "by_fermi_level_in_HSE06": [{"fermi_level": "the valence band's top", "reaction": "F_O(+1) + Si_Al(+1) → F_O–Si_Al(+2)", "binding_eV": {"HSE06": -0.25}}, {"fermi_level": "mid-gap", "reaction": "F_O(+1) + Si_Al(+1) → F_O–Si_Al(+2)", "binding_eV": {"HSE06": -0.25}}, {"fermi_level": "the conduction band's bottom", "reaction": "F_O(+1) + Si_Al(+1) → F_O–Si_Al(+2)", "binding_eV": {"HSE06": -0.25}}], "between_neutral_defects_in_HSE06": {"binding_eV": {"HSE06": -0.25}, "with_their_carriers_in_the_crystal": ["F_O–Si_Al(+2)", "F_O(+1)", "Si_Al(+1)"]}, "further_apart_in_r2SCAN": {"charge": 2, "about": "Some pairings beyond nearest neighbours, on the nearest pair's kinds of site, each relaxed once at its spin, with no search. A negative energy means that it's bound more strongly.", "pairings": [{"sites_apart_Å": 4.14, "energy_above_the_nearest_pair_eV": {"r2SCAN": -0.13}}, {"sites_apart_Å": 4.34, "energy_above_the_nearest_pair_eV": {"r2SCAN": -0.13}}, {"sites_apart_Å": 4.35, "energy_above_the_nearest_pair_eV": {"r2SCAN": -0.13}}]}}, "stable_charges_in_HSE06": [2], "charge_transition_levels": [], "levels_at_or_just_beyond_an_edge_in_HSE06": [{"transition": "(+2/0)", "above_valence_band_eV": {"HSE06": 5.65, "r2SCAN": 4.89}, "below_conduction_band_in_HSE06_eV": -0.18}], "parts_alone": {"F_O": {"stable_charges_in_HSE06": [1], "charge_transition_levels": []}, "Si_Al": {"stable_charges_in_HSE06": [1], "charge_transition_levels": []}}, "states": [{"method": "HSE06", "charge": 2, "stable_for_fermi_levels_eV": [0.0, 5.46], "net_spin_μB": 0, "structure": "One F lies on a 6-fold site of O, with 1 Al at 1.97 Å, 1 Si at 2.18 Å and 2 La at 2.55 to 2.75 Å. One Si lies on a 6-fold site of Al, with 5 O at 1.69 to 1.77 Å and 1 F at 2.18 Å. Those two atoms are 2.18 Å apart.", "energy_eV": {"HSE06": -344.242}, "of_which_Kumagai_Oba_correction_eV": 0.276, "nearest_atoms": ["F -0.13 -0.89 -0.62", "Si 0.13 0.89 0.62", "O 0.33 2.26 1.59", "O -1.20 0.15 1.52", "O -1.06 1.57 -0.49", "O 1.40 1.25 -0.55", "O 1.26 -0.17 1.47", "Al 0.11 -2.48 -1.75", "La -2.68 -0.84 -0.60", "O -1.31 -1.77 -2.78", "O 1.34 -1.43 -2.72", "O -1.15 -3.31 -0.62", "O 1.49 -2.97 -0.56", "La 0.10 -2.43 1.64", "La 0.11 0.75 -2.83", "La 2.83 -0.84 -0.59", "La 0.09 0.72 3.85", "La 2.86 2.30 1.62", "La 0.10 3.88 -0.61", "La -2.62 2.30 1.62", "O -2.36 -2.35 1.57", "O -2.37 0.71 -2.74"]}, {"method": "HSE06", "charge": 1, "stable_for_fermi_levels_eV": null, "net_spin_μB": 1, "structure": "One Si lies on a 6-fold site of Al, with 5 O at 1.71 to 1.85 Å. One F lies 0.53 Å from a 6-fold site of O, with 1 Al at 1.80 Å and 3 La at 2.44 to 3.04 Å. Those two atoms are 2.49 Å apart. Its largest moments, in μB, are 0.33 on Si, 0.14 on F, 0.10 on O and 0.10 on La.", "energy_eV": {"HSE06": -338.104}, "of_which_Kumagai_Oba_correction_eV": 0.078}, {"method": "HSE06", "charge": 0, "stable_for_fermi_levels_eV": null, "net_spin_μB": 0, "structure": "One Si lies on a 6-fold site of Al, with 5 O at 1.78 to 2.11 Å. One F lies 0.78 Å from a 6-fold site of O, with 1 Al at 1.77 Å, 1 O at 2.32 Å and 3 La at 2.37 to 3.16 Å. Those two atoms are 2.57 Å apart.", "energy_eV": {"HSE06": -332.947}, "of_which_Kumagai_Oba_correction_eV": 0}], "search": {"charges_tried": [0, 1, 2], "r2SCAN_relaxations_in_the_small_cell": 128, "r2SCAN_relaxations_in_the_main_cell": 13, "HSE06_relaxations": 6}, "host_crystal": {"lattice": "relaxed in r²SCAN", "primitive_cell_Å": ["-2.6840 1.5496 4.3700", "-2.6840 -1.5496 -4.3700", "0.0000 -3.0992 4.3700"], "atoms_Å": ["La -2.6840 -1.5496 -1.0925", "La -2.6840 -1.5496 5.4625", "Al 0.0000 0.0000 0.0000", "Al -2.6840 -1.5496 2.1850", "O -2.8458 0.0000 3.2775", "O -2.5221 -3.0992 1.0925", "O -3.9450 -2.4646 3.2775", "O -1.4229 -0.6346 1.0925", "O -1.2610 -2.1842 3.2775", "O -4.1069 -0.9150 1.0925"], "static_permittivity_in_r2SCAN_xx_yy_zz": [25.7, 25.7, 28.8], "supercells": {"small": {"atoms": 80, "nearest_image_Å": 10.7}, "main": {"atoms": 160, "nearest_image_Å": 13.1, "matrix": [[-1, 1, -1], [-1, 1, 3], [3, 1, -1]], "k_point": [0.23, -0.23, -0.25]}, "large": {"atoms": 330, "nearest_image_Å": 16.1}}}, "run_times": ["search of many r²SCAN relaxations, four at a time, in the small cell, 7 runs (80 atoms): 431 to 1,146 s each on 16 vCPUs (AMD EPYC).", "r²SCAN relaxation, in the main cell, 18 runs: 46 to 310 s each on 8 vCPUs (AMD EPYC).", "HSE06 band edges, in the primitive cell (10 atoms): 12 s on 32 vCPUs (AMD EPYC).", "r²SCAN band edges, in the primitive cell, 2 runs (10 atoms): 6 to 11 s each on 32 vCPUs (AMD EPYC).", "HSE06 relaxation, in the main cell, 7 runs: 6 to 22 s each on one H100.", "r²SCAN relaxation, in the large cell, 2 runs: 5 to 7 s each on one H100.", "PBE0 relaxation, in the main cell, 2 runs: 6 to 9 s each on one H100.", "PBE0 band edges, in the primitive cell (10 atoms): 12 s on 32 vCPUs (AMD EPYC).", "HSE06 band edges, in the primitive cell (10 atoms): 35 s on 16 vCPUs (Intel Xeon).", "PBE0 band edges, in the primitive cell (10 atoms): 26 s on 16 vCPUs (Intel Xeon)."]}